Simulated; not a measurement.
{"step": "Al–O + H₂ → Al–H + H–O", "site": "one of the stack's own Al–O bonds", "place": "0.4 Å into the amorphous Al₂O₃ from interface 1, bixbyite In₂O₃(001) under amorphous Al₂O₃", "stack": "amorphous Al₂O₃ on bixbyite In₂O₃(001)", "series": ["the reactions of one bond (at Al140–O227, one of the stack's own Al–O bonds) in a stack of amorphous Al₂O₃ on bixbyite In₂O₃(001), by the reagent", "the step X–Y + H₂ → X–H + H–Y (X and Y are the bond's own atoms), at the bonds of one interface in a stack of amorphous Al₂O₃ on bixbyite In₂O₃(001), at interface 1, bixbyite In₂O₃(001) under amorphous Al₂O₃"], "model": "The clean cell has 230 atoms and is 10.2 × 10.2 Å in the plane. It repeats 15 Å of bixbyite In₂O₃ and 12 Å of amorphous Al₂O₃, with no vacuum. The periodic stack has 15 Å of bixbyite In₂O₃(001), at its own lattice, and 12 Å of amorphous Al₂O₃, with two abrupt interfaces and no hydrogen. The glass was melted and quenched between the crystal's faces, with springs to keep the crystal whole, on the learned potential NEP89, and then annealed on the learned potential PET-MAD, while a restraint kept the layers from polarising along the normal. This one was chosen from 8 that r²SCAN relaxed, by their energies, gaps, built-in fields and odd coordinations. r²SCAN aged it by keeping whichever of 140 local disturbances lowered it, and relaxed its atoms and its period. It is one model of many possible local structures. The disorder of so small a cell leaves a built-in field of about 0.5 V/nm in the film, in HSE06, which shifts its levels with depth.", "method": "Plane-wave PAW DFT in our DFT code, with waves that fade out about a cutoff of 510 eV and end at 561, the one k-point (¼, ¼, ¼) and 0.01 eV of Gaussian smearing. A model of springs sketched routes for this step, with its possible partners and the sides from which they meet. PET-MAD and another learned potential followed those, and proposed 2 routes. The meta-GGA r²SCAN took a single point at each one's top, and relaxed the ends of each, with all atoms free in a fixed lattice. It ran a climbing-image nudged elastic band of five inner images on 1 of them. The screened hybrid HSE06 then relaxed that route's ends and band again. The values in the double range-separated hybrid HISS are single points on HSE06's structures. The values in r²SCAN+rVV10 and the GGA RPBE are single points on r²SCAN's structures. The periodic images of each stage's fitted dipole are removed by this study's own model of layered dielectrics. Every functional's start, top and end were solved with a search for lower electronic states. This is one step at one site of one model, and another mechanism can be lower. The energies have no vibrations, tunnelling or temperature.", "known_errors": "Against 10 measured activation energies of H₂'s reaction with dangling bonds and of the H's loss, with zero-point terms, HSE06 was 0.35 eV off on average (16% of their size). That missed our marks, but beat predicting no change between like cases. The others' mean misses were: HISS 0.36 eV (17%), r²SCAN 0.39 eV (18%). At the Si and Ge of a channel, its barriers counted from H₂ in the gas were on average 0.33 eV too low (21%), and its energies to free an H atom 0.48 eV too high (18%). Some of the measured barriers count from H₂ dissolved in the oxide, which could move that first error by 0.1 eV (6%) either way. Those are all in Si, SiGe, SiC or SiO₂, and no other material's, passivant's or step's energy was checked. In 162 cases drawn at random, a wider search from another seed found a top over 0.1 eV lower in r²SCAN for 11, by up to 1.05 eV (65% of its barrier). In 124 cases, VASP's r²SCAN barrier on the same structures differed by 0.01 eV on average (0.9%).", "notes": ["In HSE06 and r²SCAN no part of the molecule ends on the bond's own Al140."], "conventions": "The reaction energy is the end's less the start's. Each is this route's own local minimum, with the reactants or the products side by side, and their lowest form can lie well under it. Atoms keep their numbers in the clean stack, but for added ones and the site's own H, which follow those, and z runs across the layers. Each near atom is given in one periodic image, so a bond may cross the cell's edge. An IAO charge is an atom's charge in our DFT code's intrinsic atomic orbitals.", "bonds_in_HSE06": {"broken": ["H231–H232"], "formed": ["Al130–H231", "O227–H232"]}, "barrier_eV": {"HSE06": 1.2, "HISS": 1.35, "r²SCAN": 1.23, "r²SCAN+rVV10": 1.23, "RPBE": 1.09}, "reverse_barrier_eV": {"HSE06": 0.15, "HISS": 0.17, "r²SCAN": 0.13, "r²SCAN+rVV10": 0.13, "RPBE": 0.15}, "reaction_energy_eV": {"HSE06": 1.04, "HISS": 1.18, "r²SCAN": 1.1, "r²SCAN+rVV10": 1.09, "RPBE": 0.94}, "eV over the neutral site alone and H₂ in the gas": {"start": {"HSE06": 1.09, "HISS": 1.04, "r²SCAN": 1.04, "r²SCAN+rVV10": 0.93, "RPBE": 1.48}, "top": {"HSE06": 2.29, "HISS": 2.39, "r²SCAN": 2.28, "r²SCAN+rVV10": 2.15, "RPBE": 2.57}, "end": {"HSE06": 2.14, "HISS": 2.22, "r²SCAN": 2.15, "r²SCAN+rVV10": 2.02, "RPBE": 2.42}}, "agreement_of_the_functionals": {"spread_of_the_barrier": "0.26 eV, or 22% of HSE06's barrier", "all_give_the_reaction_energy_one_sign": true}, "paths": {"HSE06": {"distance_along_it_angstrom": [0.0, 0.16, 1.25, 2.32, 2.73, 3.63, 4.66], "uncorrected_energy_eV": [0.0, 0.01, 0.15, 0.29, 0.39, 1.2, 1.06], "lengths_angstrom": {"Al130–H231": [2.89, 2.78, 2.83, 2.37, 2.22, 1.82, 1.89], "Al140–H231": [3.52, 3.45, 2.87, 2.44, 2.47, 2.71, 2.86], "O227–H232": [3.32, 3.36, 2.71, 2.19, 1.92, 1.07, 0.98], "H231–H232": [0.75, 0.75, 0.74, 0.74, 0.74, 1.19, 2.3]}}, "r²SCAN": {"distance_along_it_angstrom": [0.0, 0.98, 1.78, 2.67, 3.51, 4.08, 4.58], "uncorrected_energy_eV": [0.0, 0.13, 0.23, 0.44, 1.24, 1.17, 1.12], "lengths_angstrom": {"Al130–H231": [2.89, 2.89, 2.58, 2.18, 1.87, 1.91, 1.89], "Al140–H231": [3.51, 2.95, 2.53, 2.5, 2.73, 2.86, 2.86], "O227–H232": [3.3, 2.77, 2.42, 1.87, 1.07, 0.98, 0.99], "H231–H232": [0.74, 0.74, 0.74, 0.74, 1.23, 1.85, 2.31]}}}, "hydrogen's_vibrations_in_r²SCAN": {"moving_atoms_with_all_others_held": ["H231", "H232"], "harmonic_modes_per_cm": {"start": [431, 445, 675, 873, 1109, 4318], "top": [814, 971, 1101, 1330, 1458, 2029], "end": [823, 878, 1093, 1245, 1604, 3090], "H₂ in the gas": [4437]}, "note": "The top's unstable mode needs atoms that are held here, so it isn't among these, and the top's zero-point term keeps a mode too many.", "zero_point_energy_to_add_eV": {"barrier": {"H": -0.009, "D": -0.007}, "top_over_H₂_in_the_gas": {"H": 0.2, "D": 0.14}, "reverse_barrier": {"H": -0.064, "D": -0.045}, "reaction_energy": {"H": 0.055, "D": 0.039}}}, "rates": {"about": "Estimates as (kT/h) exp(−barrier/kT), with any zero-point term above, and with no entropy or tunnelling. They are for atoms that already lie as at that end, so the supply of a reactant isn't in them. A barrier under 0.15 eV has none, nor has a path with no top between its ends, or an end that is held or that lies over a dip. The isotope ratio is from the harmonic partition functions of the modes above. An error of 0.1 eV is a factor of 18 at 125 °C, and of 6 at 400 °C.", "forward at 125 °C": {"log10_per_second": {"HSE06": -2.2, "HISS": -4.1, "r²SCAN": -2.5, "r²SCAN+rVV10": -2.5, "RPBE": -0.8}, "spread_in_decades": 3.3, "rate_over_that_with_D_for_every_moving_H": 1.5}, "forward at 400 °C": {"log10_per_second": {"HSE06": 4.2, "HISS": 3.1, "r²SCAN": 4.0, "r²SCAN+rVV10": 4.0, "RPBE": 5.1}, "spread_in_decades": 2.0, "rate_over_that_with_D_for_every_moving_H": 1.4}}, "electrons_in_HSE06": {"gap of bixbyite In₂O₃, eV": 2.6, "start": {"iao_charges": {"H231": 0.02, "H232": 0.09, "Al140": 1.3, "O227": -0.86}}, "top": {"iao_charges": {"H231": -0.28, "H232": 0.32, "Al140": 1.32, "O227": -0.76}, "localised orbitals over the valence edge of bixbyite In₂O₃": [{"eV": 1.15, "spin": "both", "filling": 1.0, "largest_shares": {"H231": 0.39, "O115": 0.12, "O176": 0.07, "O227": 0.07}}]}, "end": {"iao_charges": {"H231": -0.27, "H232": 0.37, "Al140": 1.33, "O227": -0.73}, "localised orbitals over the valence edge of bixbyite In₂O₃": [{"eV": 1.01, "spin": "both", "filling": 1.0, "largest_shares": {"H231": 0.44, "O176": 0.14, "O115": 0.09, "O203": 0.09}}]}}, "ends_in_HSE06": {"start": [{"atom": "H231", "bonds_angstrom": {"H232": 0.746, "Al134": 1.926}, "bond_angles_degrees": [89.5]}, {"atom": "H232", "bonds_angstrom": {"H231": 0.746}}, {"atom": "Al140", "bonds_angstrom": {"O227": 1.721, "O224": 1.769, "O205": 1.786, "O203": 1.799}, "bond_angles_degrees": [91.3, 104.7, 104.9, 108.3, 114.5, 132.5]}, {"atom": "O227", "bonds_angstrom": {"Al140": 1.721, "In41": 2.077, "In44": 2.124}, "bond_angles_degrees": [106.3, 111.6, 126.5]}], "end": [{"atom": "H231", "bonds_angstrom": {"Al134": 1.712, "Al130": 1.89}, "bond_angles_degrees": [103.2]}, {"atom": "H232", "bonds_angstrom": {"O227": 0.984}}, {"atom": "Al140", "bonds_angstrom": {"O224": 1.751, "O203": 1.755, "O205": 1.765, "O227": 1.785}, "bond_angles_degrees": [97.0, 97.0, 102.8, 111.5, 113.5, 135.0]}, {"atom": "O227", "bonds_angstrom": {"H232": 0.984, "Al140": 1.785, "In41": 2.232, "In44": 2.253}, "bond_angles_degrees": [86.9, 104.3, 106.0, 112.7, 116.1, 126.6]}]}, "near_atoms_in_HSE06_angstrom": {"start": {"H232": [1.08, 0.39, 1.97], "O227": [-0.02, -0.78, -0.93], "H231": [1.27, 1.06, 2.25], "Al140": [0.96, -1.72, 0.12], "O190": [-1.21, 1.7, -0.62], "Al130": [0.22, 2.5, -0.02], "O113": [1.64, 1.57, -0.56], "Al151": [-2.24, 0.6, 0.28], "O203": [2.19, -0.78, 1.03], "O224": [0.05, -2.04, 1.6], "In41": [0.64, 0.59, -2.35], "O115": [-1.47, 0.21, 1.79], "O172": [-2.84, -0.65, -0.83], "Al134": [-0.52, 1.29, 2.91], "In44": [-1.5, -1.96, -1.89], "Al143": [3.14, 0.57, 0.26], "O176": [0.11, 2.68, 1.73], "O205": [1.91, -2.78, -0.97], "O88": [-0.73, -0.56, -3.58], "O216": [-0.87, -3.52, -0.53], "O201": [-0.3, -0.26, 3.87], "Al164": [2.87, -1.64, 2.54], "Al159": [0.54, -3.35, 2.62], "O120": [3.77, 1.48, 1.71], "O184": [2.7, -0.2, 3.79], "O215": [0.69, 1.93, 4.23], "O171": [3.26, -3.25, 1.39], "Al125": [1.19, 0.12, 4.86]}, "top, those over 0.1 Å from the start": {"H232": [0.0, 0.0, 0.0], "O227": [0.08, -0.71, -0.8], "H231": [0.24, 0.67, 0.95], "Al140": [1.1, -1.78, 0.2], "O190": [-1.32, 1.64, -0.6], "Al130": [0.17, 2.28, 0.09], "O113": [1.66, 1.61, -0.69], "Al151": [-2.37, 0.59, 0.35], "In41": [0.7, 0.62, -2.43], "O115": [-1.76, 0.17, 1.92], "Al134": [-0.51, 1.26, 2.81], "O88": [-0.74, -0.58, -3.47], "O201": [-0.19, -0.28, 3.72]}, "end, those over 0.1 Å from the start": {"H232": [-0.46, -0.04, -0.51], "H231": [0.52, 0.83, 1.38], "Al140": [1.06, -1.73, 0.22], "O190": [-1.19, 1.45, -0.53], "Al130": [0.22, 2.26, 0.17], "O113": [1.65, 1.54, -0.67], "Al151": [-2.41, 0.56, 0.39], "In41": [0.72, 0.63, -2.47], "O115": [-1.75, 0.17, 1.93], "Al134": [-0.41, 1.26, 2.74], "In44": [-1.57, -2.06, -1.86], "O176": [-0.06, 2.92, 1.78], "O216": [-0.92, -3.66, -0.56], "O201": [-0.21, -0.25, 3.78], "O215": [0.74, 1.97, 4.15]}}, "run_times": ["r²SCAN relaxation in our DFT code (230 atoms): 73 s on 16 vCPUs (AMD EPYC).", "r²SCAN single point with a search for lower states in our DFT code, 4 runs (230 to 232 atoms): 92 to 149 s each on 16 vCPUs (AMD EPYC, Intel Xeon).", "sketches of the reaction's routes from a model of springs: 6 s on 2 vCPUs (AMD EPYC).", "searches for saddles and their ends with a learned potential, and not DFT (232 atoms): 24 s on one shared H100.", "r²SCAN single point in our DFT code, 2 runs (232 atoms): 51 to 53 s each on 16 vCPUs (Intel Xeon).", "r²SCAN relaxation of a reaction's end in our DFT code, 4 runs (232 atoms): 48 to 144 s each on 16 vCPUs (AMD EPYC, Intel Xeon).", "search of the reaction's routes with the learned potential PET-MAD (232 atoms): 729 s on 16 vCPUs (AMD EPYC).", "r²SCAN elastic band in our DFT code (232 atoms): 911 s on 16 vCPUs (AMD EPYC).", "HSE06 relaxation in our DFT code (230 atoms): 186 s on 16 vCPUs (AMD EPYC).", "HSE06 single point with a search for lower states in our DFT code (230 atoms): 371 s on 32 vCPUs (AMD EPYC).", "HSE06 relaxation of a reaction's end in our DFT code, 2 runs (232 atoms): 12 s each on one H200.", "HSE06 elastic band in our DFT code (232 atoms): 82 s on one H200.", "HSE06 single point with a search for lower states in our DFT code, 3 runs (232 atoms): 27 to 33 s each on one H200.", "HISS single point with a search for lower states in our DFT code, 3 runs (232 atoms): 44 s each on one H200.", "HISS single point with a search for lower states in our DFT code (230 atoms): 462 s on 32 vCPUs (AMD EPYC).", "RPBE single point with a search for lower states in our DFT code, 4 runs (230 to 232 atoms): 66 to 107 s each on 16 vCPUs (AMD EPYC).", "r²SCAN+rVV10 single point with a search for lower states in our DFT code, 4 runs (230 to 232 atoms): 144 to 188 s each on 16 vCPUs (AMD EPYC, Intel Xeon).", "r²SCAN displacements of hydrogen in our DFT code, 3 runs (232 atoms): 276 to 299 s each on 16 vCPUs (Intel Xeon)."]}